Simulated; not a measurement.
{"formula": "Nb4W5", "space_group": "I4/mmm", "property": "relaxed structure and formation energy", "method": {"name": "r²SCAN", "program": "dft", "known_error": "On alloys and other crystals with few anions or none in our tests, it missed measured formation enthalpies by 0.05 eV per atom and volumes by 1.5% on average. Its competing phases and elements may have used any of our builds. Put on one zero, their energies agreed within 0.13 meV per atom in nine of ten, but about one magnetic run in fifty ended in another state."}, "notes": ["A learned potential took the relaxation's first steps, and DFT finished it. No distortion of lower symmetry was looked for, except any that an order of spins or orbitals brings, so the crystal may be unstable against one.", "The values with spin–orbit coupling rest on a further run, with no atom moved. All the others leave it out.", "The hull is built from a list of measured and predicted phases of these elements, in the same method. Most of those were relaxed by a learned potential and then loosely by DFT, which in a few left the potential's cell as it was.", "In our tests the cohesive energies of 22 transition metals missed by 0.4 eV per atom on average, and a compound carries its elements' errors in proportion.", "The states at the Fermi level are averaged over about 0.1 eV.", "A label such as W1 counts that element's sites, in the structure's order.", "The formation energy is relative to bcc Nb and bcc W.", "Our list of phases has no other structure of this formula, so none was compared."], "values": {"formation_energy_eV_per_atom": -0.04, "energy_above_hull_meV_per_atom": 19, "cohesive_energy_eV_per_atom": 7.33, "band_gap_eV": 0.0, "states_at_fermi_level_per_eV_per_atom": 0.52, "unenhanced_sommerfeld_coefficient_mJ_per_K2_per_mol_of_atoms": 1.23, "density_g_per_cm3": 14.28, "volume_Å3_per_atom": 16.68, "magnetic_order": "none", "formation_energy_with_spin_orbit_eV_per_atom": -0.031, "band_gap_with_spin_orbit_eV": 0.0, "states_at_fermi_level_with_spin_orbit_per_eV_per_atom": 0.52, "dimensions_of_bonding": 3, "is_polar": false, "nearest_neighbours_Å": {"Nb–W": 2.76, "W–W": 2.78}, "neighbours": {"Nb": "7 W (4 at 2.76, 1 at 3.17 and 2 at 3.23 Å) and 7 Nb (4 at 2.85, 2 at 3.21 and 1 at 3.33 Å)", "W1": "10 W (8 at 2.78 and 2 at 3.21 Å) and 4 Nb at 3.17 Å", "W2": "6 Nb (4 at 2.76 and 2 at 3.23 Å) and 8 W (2 at 2.78, 2 at 2.80 and 4 at 3.21 Å)"}, "lowest_mixture_of_other_formulas": [{"formula": "NbW", "space_group": "Fd-3m", "share_of_atoms": 0.778, "formation_energy_eV_per_atom": -0.058, "structure_is_from": "OQMD"}, {"formula": "NbW3", "space_group": "Fm-3m", "share_of_atoms": 0.222, "formation_energy_eV_per_atom": -0.062, "structure_is_by_analogy": true}], "energy_above_that_mixture_meV_per_atom": 19}, "structure": {"cell": {"a": 9.678, "c": 3.205}, "sites": [["Nb", "8i", 0.3279, 0, 0], ["W", "2a", 0, 0, 0], ["W", "8h", 0.334, 0.334, 0]], "relaxed_in": "r²SCAN", "before_relaxation": {"source": "a calculated one from the Alexandria database", "space_group": "I4/mmm", "cell": {"a": 9.727, "c": 3.224}, "sites": [["Nb", "8i", 0.3281, 0, 0], ["W", "2a", 0, 0, 0], ["W", "8h", 0.3339, 0.3339, 0]]}}, "notes_on_the_results": {"notes": ["The relaxed crystal is itself among the listed phases, one from Alexandria.", "No lower state came from starting with parallel spins."]}, "run_times": {"relaxation_and_ground_state": ["The learned potential PET-MAD, first guess at the structure, which DFT may not use (9 atoms): 11 s on 4 vCPUs (AMD EPYC).", "r²SCAN single point, 5 runs (9 atoms): from 6 s (81 k-points, spin-polarised) to 24 s (375 k-points, spin-polarised, light settings) on 4 vCPUs, summing to 64 s.", "r²SCAN relaxation (9 atoms, 375 k-points, 7 steps): 30 s on 4 vCPUs (AMD EPYC 7R32).", "r²SCAN single point with band energies (9 atoms, 375 k-points, bands at 150 k-points): 12 s on 4 vCPUs (AMD EPYC).", "r²SCAN single point with density of states (9 atoms, 135 k-points, 1,080-point k-mesh for the density of states): 9 s on 4 vCPUs (AMD EPYC 9R45).", "r²SCAN+SOC single point with density of states (9 atoms, 135 k-points, 1,080-point k-mesh for the density of states): 11 s on 16 vCPUs (AMD EPYC).", "Together these used 11 vCPU-minutes."]}}